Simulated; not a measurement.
{"formula": "Ti5Si3N", "space_group": "P6_3/mcm", "property": "electric field gradients and quadrupole couplings", "method": {"name": "r²SCAN", "program": "dft", "known_error": "In our tests on 74 crystals, 83 quadrupole couplings of various elements lay typically 10% from the measured ones, and within 25% four times in five, though small ones can be far off."}, "notes": ["The gradients are for atoms at rest. Vzz is the tensor's principal value of largest size. A coupling is the size of eQVzz/h, for the isotope's tabulated quadrupole moment Q (Stone, IAEA, INDC(NDS)-0833, 2021). A site's number counts its element's sites in the structure's order."], "caution": "Some of these results are doubtful; see the notes after them.", "values": {"sites": {"Ti1": {"Vzz_1e21_V_per_m2": -1.89, "asymmetry": 0.0, "isotope": "49Ti", "quadrupole_coupling_size_MHz": 11.3, "highest_NQR_line_MHz": 2.42}, "Ti2": {"Vzz_1e21_V_per_m2": 1.43, "asymmetry": 0.83, "isotope": "49Ti", "quadrupole_coupling_size_MHz": 8.54, "highest_NQR_line_MHz": 1.7}, "Si": {"Vzz_1e21_V_per_m2": -4.07, "asymmetry": 0.99}, "N": {"Vzz_1e21_V_per_m2": -1.52, "asymmetry": 0.0, "Vzz_axis": "along c", "isotope": "14N", "quadrupole_coupling_size_MHz": 0.752, "highest_NQR_line_MHz": 0.564}}}, "structure": {"cell": {"a": 7.401, "c": 5.152}, "sites": [["Ti", "4d", "1/3", "2/3", 0], ["Ti", "6g", 0.2291, 0, 0.25], ["Si", "6g", 0.5905, 0, 0.25], ["N", "2b", 0, 0, 0]], "relaxed_in": "r²SCAN", "starting_structure": "a guess, made by putting other elements into another crystal's structure, and relaxing or resizing it with learned potentials"}, "ground_state": {"method": "r²SCAN", "program": "dft", "energy_above_hull_meV_per_atom": 0, "magnetic_order": "none"}, "notes_on_the_results": {"notes": ["By Löwdin's projections, N's p orbital along the axis of Vzz holds 1.41 electrons, and the two across it 1.40 each on average. These counts move charge from anions to cations, so they compare only between sites with like neighbours, and to about 0.03 electron. In our tests an imbalance of under 0.2 electron followed the gradient poorly.", "At Ti1, Ti2 and Si, a coarser mesh of k-points may change the gradient by up to a quarter, or by 0.04 × 10²¹ V/m² where it is small.", "Where the asymmetry is near 1, Vzz's sign and axis say little."]}, "run_times": {"this_property": ["r²SCAN single point with electric field gradients (18 atoms, 1,053 k-points): 10 s on 16 vCPUs (AMD EPYC).", "r²SCAN single point with electric field gradients (18 atoms, 490 k-points): 22 s on 4 vCPUs (AMD EPYC).", "r²SCAN single point (18 atoms, 490 k-points): 33 s on 4 vCPUs (AMD EPYC).", "Together these used 6.3 vCPU-minutes."]}}